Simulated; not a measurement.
{"material": "amorphous SiO₂/largely crystalline HfO₂ with an oxide layer of Ac, at 10.9×10¹⁴ cations/cm²", "family": "thinner and thicker dipole layers between amorphous silica and largely crystalline hafnia", "design": {"dopant": "Ac", "codopant": null, "share": 50, "cations": 12}, "added_cations_1e14_per_cm2": {"Ac": 10.88}, "method": "Learned potentials made this structure. NEP89 quenched the two films, and PET-MAD relaxed them, and then, with every mass set to 25 u, melted the middle of the stack at 5000 K, held it at 3200 K for 4.5 ps, cooled it to 1400 K in 9 ps and then to 100 K, and relaxed it. r²SCAN at 500 eV (PAW, Γ point, dipole correction) then relaxed it for up to 12 steps, towards 0.12 eV/Å. Atoms tagged 0 stayed where the potentials put them, and those tagged 2 moved as one body. The undoped stacks' and crystalline oxides' values were calculated beforehand in the DFT code, with the same PAW files. A threshold shift is the vacuum step of a blank, which is the same stack with a layer of HfO₂, less this stack's. The blank's layer has as many cations as this one. What HSE06 adds to the blank is taken from a blank with eight. No cell was tested for whether bonds still join the silica to the hafnia.", "check_against_measurements": "At this dose the method failed its check. With La, Al and Y, mean shifts from the blank were 0.37 V off, where predicting no shift gives 0.29, though the three came out in the measured order. From the stack with no layer, which wasn't the check's zero, they were 0.20 V off. The measured values were interpolated or scaled from other doses, and the other elements and quantities are unchecked at this one. No measured shift was compared for Ac.", "limits": "There is no silicon channel, gate metal or fixed charge, and the layer was put at the interface by hand. The potentials have no explicit long-range electrostatics. PET-MAD's energies favour large dipoles more than r²SCAN's do, so it probably exaggerates differences between layers. The slab's free faces can set its gap. The melt's height is fixed by an assumed volume for each oxide, which the added thickness mostly repeats.", "note": "This is one small glass. Its step scatters from glass to glass by 0.6 to 1.2 V, depending on the layer, so only the mean of many is a prediction. A state's shares are as the DFT code divides it among the atoms, and another division would give other shares.", "zero_of_the_shifts": "The blank only adds HfO₂ to HfO₂, which should shift nothing, yet its vacuum step lies 0.41 ± 0.05 V from that of the stack with no layer, for an unknown cause. So the zero of these shifts is unsure by about that much, and those from the blank were mostly more negative than the measured ones.", "threshold_shift_of_all_cells_V": {"mean": -0.761, "standard_error": 0.081, "cells": 127, "mean_from_the_stack_with_no_layer": -0.349}, "r2SCAN": {"vacuum_step_hafnia_less_silica_eV": -0.92, "slab_gap_eV": 3.981, "highest_filled_state_shares": {"O": 0.91, "Si": 0.0, "Hf": 0.01, "Ac": 0.08}, "lowest_empty_state_shares": {"O": 0.63, "Si": 0.06, "Hf": 0.03, "Ac": 0.28}, "threshold_shift_V": -0.95, "largest_force_left_eV_per_angstrom": 0.155, "dopants": {"Ac": {"effective_coordination_number": 5.6, "oxygen_bond_angstrom": 2.539, "share_of_its_oxygens_on_Si": 0.46, "share_of_its_oxygens_on_Hf": 0.46}}, "Si_O_Si_bridges": 41, "oxygens_on_one_Si": 14, "O_O_bonds": 0}, "structure_from_the_learned_potentials": {"cell_angstrom": [10.5, 10.5, 31.0], "elements": "O Si Si O Si Si O O O O O O O O Si Si O Si O O Si O Si O O O O O O O O O Si Si Si Si O Si O O O O O O O O O Si Si Si O O Si O Si Si Si O O Si O Si O O O O O O O O Si O O O O Hf O Hf Hf O O Hf O O Hf O O O O O O O O O Hf O O O O Hf Hf O Hf Hf Hf O O Hf O Hf O O Hf Hf Hf O Hf O Hf Hf O Hf O O O O O O O O O O O O Hf O O Hf O O Hf Hf O O O O Ac Ac O Ac O Ac Ac O O O O O O O O O Ac O Ac Ac Ac O O Ac Ac O O Ac", "tags": "001111010100100111101010100001111000001110011111100001000101111000001001212112212111211222221112121212211222212222211212111111122121111222211212111111111111111111111111111111", "positions_angstrom": [[3.792, 8.636, 7.487], [7.759, 6.128, 5.754], [9.904, 1.247, 9.395], [6.235, 0.255, 9.928], [0.357, 8.657, 8.867], [1.802, 2.626, 10.906], [2.529, 9.743, 5.558], [4.14, 5.008, 9.647], [0.84, 8.974, 7.361], [9.813, 7.398, 8.86], [9.82, 1.981, 7.89], [0.315, 0.647, 5.87], [1.673, 8.227, 9.836], [5.934, 2.507, 5.464], [5.158, 8.145, 8.228], [7.278, 0.484, 11.172], [3.851, 6.16, 11.941], [3.186, 1.153, 8.854], [2.086, 1.695, 12.139], [5.305, 6.587, 7.846], [3.756, 4.775, 11.18], [7.894, 6.068, 7.365], [6.319, 3.15, 11.34], [7.062, 10.428, 5.418], [9.656, 5.445, 12.323], [6.581, 5.103, 5.306], [7.075, 1.338, 7.616], [5.059, 8.904, 5.181], [7.426, 7.683, 5.345], [4.613, 8.279, 9.807], [3.144, 10.442, 9.901], [6.266, 2.846, 9.747], [8.4, 5.453, 11.295], [0.003, 4.905, 5.893], [1.467, 10.311, 6.643], [2.9, 5.617, 5.687], [6.392, 8.9, 7.486], [5.436, 4.038, 5.771], [6.668, 1.743, 12.084], [4.858, 3.714, 11.846], [10.363, 10.153, 9.366], [0.161, 3.307, 5.74], [8.515, 2.015, 5.567], [7.509, 4.136, 11.813], [0.356, 2.27, 10.244], [8.58, 1.101, 10.368], [2.411, 8.296, 14.756], [9.288, 8.071, 14.961], [6.078, 1.48, 8.855], [7.073, 1.446, 5.997], [10.377, 5.223, 7.492], [4.625, 1.343, 8.195], [3.629, 8.592, 5.851], [8.806, 5.139, 9.73], [6.535, 8.962, 5.847], [9.963, 1.967, 6.27], [4.356, 5.309, 8.111], [2.692, 5.685, 14.355], [9.2, 5.596, 5.172], [3.322, 6.95, 15.14], [2.867, 2.488, 9.677], [3.112, 8.914, 10.346], [7.217, 9.795, 12.228], [1.372, 5.433, 5.219], [4.016, 4.548, 5.1], [2.956, 5.472, 7.313], [5.168, 4.098, 7.387], [2.117, 0.875, 7.717], [2.201, 4.208, 11.354], [3.246, 7.139, 5.279], [9.157, 5.873, 8.345], [10.329, 7.697, 16.194], [4.342, 7.513, 25.9], [2.489, 3.865, 20.213], [0.844, 10.328, 25.855], [6.046, 10.442, 21.819], [4.292, 9.146, 22.294], [0.844, 3.708, 24.365], [4.344, 8.959, 24.378], [0.977, 9.236, 22.23], [6.096, 5.123, 23.883], [2.761, 5.042, 21.785], [7.866, 3.886, 22.216], [2.305, 6.744, 20.622], [4.343, 3.707, 24.367], [9.76, 4.202, 19.93], [9.677, 2.072, 16.924], [6.096, 10.372, 23.893], [0.843, 5.073, 25.84], [7.842, 10.327, 25.854], [7.846, 5.074, 25.84], [2.594, 5.121, 23.884], [6.092, 8.996, 20.34], [7.904, 9.224, 22.223], [2.69, 0.1, 21.844], [7.841, 2.269, 25.896], [9.578, 9.416, 20.266], [7.841, 7.514, 25.899], [7.525, 6.215, 21.229], [6.093, 6.369, 25.47], [7.979, 8.002, 20.486], [4.342, 2.267, 25.898], [0.844, 8.961, 24.38], [0.768, 2.697, 20.191], [1.962, 8.762, 16.819], [2.594, 2.593, 24.083], [9.594, 7.846, 24.088], [7.844, 8.96, 24.379], [9.592, 10.373, 23.898], [6.052, 4.73, 21.597], [6.093, 7.846, 24.087], [2.593, 10.374, 23.896], [9.593, 6.368, 25.47], [9.592, 1.126, 25.479], [2.593, 6.369, 25.47], [2.754, 9.363, 20.217], [9.401, 5.105, 21.722], [0.844, 2.269, 25.895], [9.377, 0.375, 21.648], [6.093, 1.122, 25.477], [9.943, 6.862, 20.737], [1.214, 2.343, 16.832], [4.584, 6.223, 21.573], [4.4, 0.957, 21.106], [0.987, 1.3, 21.654], [6.734, 1.024, 17.462], [4.476, 1.02, 14.508], [9.593, 2.594, 24.084], [4.348, 10.325, 25.852], [1.144, 4.255, 17.462], [4.345, 5.073, 25.84], [3.521, 2.68, 17.063], [0.78, 4.212, 22.142], [8.164, 7.783, 18.518], [4.27, 7.863, 20.482], [9.594, 5.121, 23.883], [6.092, 2.594, 24.084], [7.842, 3.708, 24.366], [2.594, 7.847, 24.088], [4.319, 3.821, 22.276], [0.932, 8.254, 20.499], [2.593, 1.124, 25.478], [7.547, 1.155, 21.455], [0.844, 7.514, 25.899], [8.154, 6.846, 14.862], [8.283, 4.953, 17.046], [3.608, 4.883, 18.238], [2.312, 0.274, 13.927], [8.445, 9.393, 15.502], [10.152, 6.04, 18.049], [4.878, 7.295, 14.78], [6.724, 0.732, 14.9], [7.817, 2.955, 18.55], [3.128, 8.789, 11.945], [7.379, 6.674, 11.424], [0.851, 8.372, 18.485], [2.913, 6.846, 16.73], [6.817, 3.05, 14.767], [1.804, 2.447, 14.95], [5.18, 4.967, 16.467], [1.666, 1.63, 18.763], [9.564, 1.523, 19.887], [9.424, 10.214, 17.715], [1.075, 0.017, 16.368], [4.131, 3.501, 14.795], [1.295, 6.814, 12.609], [8.57, 4.457, 14.641], [10.172, 8.203, 13.62], [5.926, 4.003, 19.763], [4.276, 0.926, 18.434], [5.658, 7.822, 12.395], [4.863, 7.008, 18.839], [3.656, 9.576, 17.267], [6.402, 6.915, 16.858]]}, "structure_after_r2SCAN": {"cell_angstrom": [10.5, 10.5, 31.0], "elements": "O Si Si O Si Si O O O O O O O O Si Si O Si O O Si O Si O O O O O O O O O Si Si Si Si O Si O O O O O O O O O Si Si Si O O Si O Si Si Si O O Si O Si O O O O O O O O Si O O O O Hf O Hf Hf O O Hf O O Hf O O O O O O O O O Hf O O O O Hf Hf O Hf Hf Hf O O Hf O Hf O O Hf Hf Hf O Hf O Hf Hf O Hf O O O O O O O O O O O O Hf O O Hf O O Hf Hf O O O O Ac Ac O Ac O Ac Ac O O O O O O O O O Ac O Ac Ac Ac O O Ac Ac O O Ac", "tags": "001111010100100111101010100001111000001110011111100001000101111000001001212112212111211222221112121212211222212222211212111111122121111222211212111111111111111111111111111111", "positions_angstrom": [[3.792, 8.636, 7.487], [7.759, 6.128, 5.754], [9.9, 1.247, 9.403], [6.238, 0.242, 9.886], [0.367, 8.657, 8.872], [1.812, 2.671, 10.845], [2.529, 9.743, 5.558], [4.146, 5.022, 9.637], [0.84, 8.974, 7.361], [9.817, 7.396, 8.856], [9.82, 1.981, 7.89], [0.315, 0.647, 5.87], [1.695, 8.234, 9.817], [5.934, 2.507, 5.464], [5.158, 8.145, 8.228], [7.26, 0.47, 11.139], [3.833, 6.183, 11.924], [3.186, 1.166, 8.849], [2.213, 1.742, 12.037], [5.305, 6.587, 7.846], [3.719, 4.81, 11.163], [7.894, 6.068, 7.365], [6.262, 3.16, 11.308], [7.062, 10.428, 5.418], [9.585, 5.443, 12.229], [6.581, 5.103, 5.306], [7.075, 1.338, 7.616], [5.059, 8.904, 5.181], [7.426, 7.683, 5.345], [4.623, 8.294, 9.792], [3.142, 10.455, 9.889], [6.248, 2.859, 9.711], [8.343, 5.448, 11.199], [0.003, 4.905, 5.893], [1.467, 10.311, 6.643], [2.9, 5.617, 5.687], [6.392, 8.9, 7.486], [5.436, 4.038, 5.771], [6.631, 1.744, 12.018], [4.79, 3.698, 11.796], [10.369, 10.152, 9.366], [0.161, 3.307, 5.74], [8.515, 2.015, 5.567], [7.431, 4.167, 11.76], [0.344, 2.266, 10.251], [8.572, 1.094, 10.358], [2.114, 8.14, 14.546], [8.98, 7.978, 14.634], [6.072, 1.486, 8.851], [7.073, 1.446, 5.997], [10.377, 5.223, 7.492], [4.625, 1.343, 8.195], [3.629, 8.592, 5.851], [8.831, 5.052, 9.671], [6.535, 8.962, 5.847], [9.963, 1.967, 6.27], [4.356, 5.309, 8.111], [2.442, 5.55, 14.211], [9.2, 5.596, 5.172], [3.019, 6.814, 15.032], [2.828, 2.538, 9.575], [3.146, 8.927, 10.344], [7.189, 9.808, 12.215], [1.372, 5.433, 5.219], [4.016, 4.548, 5.1], [2.956, 5.472, 7.313], [5.168, 4.098, 7.387], [2.117, 0.875, 7.717], [2.154, 4.262, 11.256], [3.246, 7.139, 5.279], [9.157, 5.873, 8.345], [9.997, 7.446, 15.836], [4.037, 7.658, 25.624], [2.19, 3.8, 20.042], [0.54, 10.472, 25.579], [5.753, 10.527, 21.524], [3.989, 9.251, 22.03], [0.539, 3.852, 24.089], [4.04, 9.104, 24.102], [0.703, 9.326, 21.964], [5.791, 5.267, 23.607], [2.423, 5.09, 21.507], [7.55, 3.98, 21.979], [1.972, 6.78, 20.33], [4.038, 3.851, 24.091], [9.393, 4.264, 19.691], [9.351, 2.112, 16.364], [5.791, 10.517, 23.617], [0.538, 5.218, 25.564], [7.537, 10.471, 25.578], [7.541, 5.219, 25.564], [2.289, 5.266, 23.608], [5.787, 9.059, 20.074], [7.582, 9.317, 21.97], [2.364, 0.213, 21.524], [7.536, 2.414, 25.62], [9.297, 9.507, 20.019], [7.536, 7.658, 25.622], [7.211, 6.288, 20.964], [5.788, 6.514, 25.194], [7.703, 8.074, 20.261], [4.037, 2.412, 25.622], [0.539, 9.106, 24.104], [0.495, 2.749, 19.572], [1.573, 8.688, 16.53], [2.29, 2.737, 23.806], [9.289, 7.991, 23.812], [7.539, 9.105, 24.103], [9.288, 10.518, 23.622], [5.752, 4.812, 21.325], [5.788, 7.991, 23.811], [2.288, 10.518, 23.619], [9.288, 6.512, 25.194], [9.287, 1.27, 25.203], [2.288, 6.513, 25.194], [2.456, 9.417, 19.931], [9.101, 5.178, 21.436], [0.539, 2.414, 25.618], [9.122, 0.529, 21.291], [5.788, 1.266, 25.201], [9.642, 6.959, 20.533], [0.915, 2.119, 16.511], [4.264, 6.281, 21.28], [4.097, 1.017, 20.795], [0.666, 1.388, 21.251], [6.577, 0.916, 17.273], [4.386, 0.928, 14.466], [9.288, 2.739, 23.808], [4.043, 10.47, 25.576], [0.702, 3.841, 17.698], [4.04, 5.217, 25.564], [3.175, 2.62, 16.882], [0.476, 4.402, 21.952], [7.909, 7.859, 18.311], [3.976, 7.914, 20.194], [9.29, 5.266, 23.606], [5.787, 2.738, 23.808], [7.538, 3.853, 24.089], [2.289, 7.992, 23.812], [4.025, 3.914, 22.032], [0.641, 8.338, 20.22], [2.289, 1.268, 25.202], [7.253, 1.247, 21.168], [0.539, 7.658, 25.623], [7.772, 6.832, 14.378], [8.066, 5.043, 16.823], [3.413, 4.816, 18.093], [2.262, 0.173, 13.744], [8.13, 9.243, 15.298], [9.96, 6.031, 17.854], [4.573, 7.214, 14.744], [6.699, 0.767, 14.651], [7.478, 3.026, 18.219], [3.142, 8.821, 11.933], [7.344, 6.685, 11.134], [0.48, 8.399, 18.214], [2.448, 6.7, 16.585], [6.634, 3.122, 14.554], [1.584, 2.392, 14.705], [4.969, 4.87, 16.366], [1.312, 1.336, 18.432], [9.216, 1.588, 19.486], [9.028, 10.201, 17.49], [0.746, -0.033, 16.038], [3.969, 3.424, 14.64], [1.142, 6.837, 12.467], [8.522, 4.356, 14.509], [9.917, 8.264, 13.351], [5.61, 4.09, 19.508], [4.023, 0.776, 18.102], [5.752, 7.7, 12.489], [4.571, 7.059, 18.578], [3.278, 9.458, 16.93], [6.224, 6.869, 16.638]]}, "run_times": ["melt and quench of 2 cells with the learned potential PET-MAD, 64 runs (174 atoms): 2,699 to 5,147 s each on 4 vCPUs (AMD EPYC, Intel Xeon).", "r²SCAN relaxation, 128 runs (174 atoms): 419 to 4,135 s each on 16 vCPUs (AMD EPYC, Intel Xeon).", "a step, with no result as it stopped with an error, 8 runs: 7 to 9 s each on 16 vCPUs (AMD EPYC, Intel Xeon)."]}